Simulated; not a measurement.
{"formula": "Hf5ZnSb3", "space_group": "P6_3/mcm", "property": "Mössbauer parameters", "of": {"nucleus": "121Sb"}, "method": {"name": "r²SCAN", "program": "dft", "known_error": "In our tests its isomer shifts missed 16 measured ones by 0.5 mm/s on average, and its quadrupole couplings missed 83 measured ones of various elements, three of them Sb's, by 10% in the median."}, "notes": ["The parameters are for atoms at rest. Velocities are for the γ ray of 37.13 keV. The coupling is eQVzz, for the ground level's tabulated quadrupole moment Q of −543 mb (Stone, IAEA, INDC(NDS)-0833, 2021).", "The isomer shift is against InSb, from the density at the nucleus by a straight line that is fitted to the measured shifts of 16 sites. In our tests that line put InSb itself at +0.47 mm/s, and not at zero. How well it ranks similar crystals hasn't been tested.", "Spin–orbit coupling is left out, which can move the gradients at and beside Hf and Sb. In our tests it moved some heavy elements' by next to nothing, and Bi's in Bi₂Se₃ by over half."], "values": {"sites": {"Sb": {"isomer_shift_mm_per_s": 2.18, "quadrupole_coupling_mm_per_s": 1.71, "Vzz_1e21_V_per_m2": -3.9, "asymmetry": 0.57, "Vzz_axis": "at right angles to c"}}}, "structure": {"cell": {"a": 8.557, "c": 5.748}, "sites": [["Hf", "4d", "1/3", "2/3", 0], ["Hf", "6g", 0.2679, 0, 0.25], ["Zn", "2b", 0, 0, 0], ["Sb", "6g", 0.6137, 0, 0.25]], "relaxed_in": "r²SCAN", "starting_structure": "a calculated one from the Materials Project"}, "ground_state": {"method": "r²SCAN", "program": "dft", "energy_above_hull_meV_per_atom": 0, "magnetic_order": "none"}, "notes_on_the_results": {"notes": ["By Löwdin's projections, Sb's valence shell holds 1.43 s and 3.60 p electrons, of which the p orbital along the axis of Vzz holds 1.22 electrons, and the two across it 1.19 each on average. These counts move charge from anions to cations, so they compare only between sites with like neighbours, and to about 0.03 electron. In our tests an imbalance of under 0.2 electron followed the gradient poorly. In a few test crystals an s electron was worth about −19 mm/s of shift, and a p electron +1."]}, "run_times": {"this_property": ["r²SCAN single point with electric field gradients, 2 runs (18 atoms): 18 s (324 k-points) and 39 s (704 k-points) on 16 vCPUs (AMD EPYC).", "r²SCAN single point (18 atoms, 324 k-points): 30 s on 16 vCPUs (AMD EPYC).", "Together these used 23 vCPU-minutes."]}}